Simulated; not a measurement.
{"film": "amorphous In–Ga–Zn oxide (In:Ga:Zn = 1:3:6)", "defect": "two H in an oxygen vacancy", "method": "Plane-wave PAW DFT in VASP 6.6.1, with the potentials In_d, Ga_d_GW, Zn, O and H, at 450 eV, in a periodic amorphous cell of about 72 metal atoms, made self-consistent at the one k-point (¼, ¼, ¼). Each run begins with a rough one in PBEsol, which in a charged cell gives a BRMIX warning, as it starts from neutral atoms. Every run is a single point at a structure that r²SCAN relaxed in our DFT code, in a cell that a learned potential had quenched. A defect's structure is a minimum from a search about one site. It needn't be the lowest there, nor its charge the stable one. The cell has one defect for about 100 O, and a uniform background cancels any charge. Its O are matched to the perfect film's by the least movement, which also names any vacant site, and a distance from the defect is from the nearest of that site and its H. r²SCAN and LAK are meta-GGAs, and HSE06 is a screened hybrid. A shift is a core electron's binding energy, as XPS sees it, less its element's mean in the perfect cell. An initial-state shift has no hole, and is that of the depth of r²SCAN's 1s level, for the metals too. A shift with the hole comes from the cost in total energy of taking an electron from one atom's O 1s, In 3d, Ga 2p or Zn 2p shell and out of the cell, while the valence electrons relax, without spin, and the atoms and the other core electrons are held. That cost less the 1s level's depth is set against its mean over eight O, or two atoms of that metal, drawn at random from the perfect cell, and the difference is added to the initial-state shift. A defect's cell is aligned with the perfect one on the levels of the half of the atoms that lie furthest from the defect. The atoms described are any hydroxyl's O, the nearest metal to any H on metal and, where electrons are trapped, the nearby metal or pair of metals whose spheres gain most s electrons in r²SCAN. Beside an H, those must also match the metals that hold the electrons in our DFT code. If that leaves no O or no metal, the most changed one is added, which is that within 4 Å whose 1s level the defect moves most, up or down. In, Ga and Zn count as bonded to O within 2.65, 2.35 and 2.5 Å, and to H within 2.45, 2.2 and 2.25, and H to O within 1.3.", "film's_making": "The film is modelled by 8 cubic, periodic and stoichiometric cells of 154 atoms, with no surface and no hydrogen of their own. A learned potential cooled each from a melt, at 10 K/ps from 1,900 to 700 K, at no pressure. r²SCAN relaxed the cells to zero pressure, though a cube keeps a shear stress of about 1 GPa, and aged them: it put a vacancy (neutral, and +2) or a proton at each O, or a hydride beside each metal atom, relaxed, undid that and relaxed again, and kept any form that was over 0.04 eV lower with no O–O or metal–metal bond. A wider search can still find lower ones. A sputtered or ALD film isn't made so, and its structure may differ.", "known_errors": "An initial-state shift can have the wrong sign beside a defect: in our first 450 or so defects, r²SCAN's hole added 0.4 to 1.0 eV at a hydroxyl, and took 0.3 to 1.0 eV from a metal with trapped electrons, 0.2 ± 0.1 from a hydride's metal and 0.1 ± 0.2 from an O beside a vacancy. Beside a charged defect that was alone, with no free carriers, the shifts would be roughly 0.2 eV higher for each positive charge and lower for each negative one, which can be 100% of them, and that isn't added. The few drawn atoms leave the zero of the shifts with a hole unsure by about 0.04 eV, or 8% of a shift of 0.5 eV. In five defects' cells, a cutoff of 600 eV or four k-points moved r²SCAN's shifts by at most 0.01 eV, or 2% of their mean size. Between gases, such shifts were within about 5% of those of PySCF with all electrons, though each metal had only two or three gases. No larger cell was tried, and no second code has repeated a film.", "lab_check": "Against hydroxyls' measured O 1s shifts in eight crystalline hydroxides and oxyhydroxides, r²SCAN's were 14% (0.16 eV) off on average, mostly too small, which passes our bar of 25%. LAK's and HSE06's were 12% off. In amorphous InGaZnO₄, ZnGa₂O₄ and ZnAl₂O₄, seven separations of O 1s from a metal's line, less the same in that metal's own oxide, were 92% (0.23 eV) off in r²SCAN, which misses that bar, though the sources themselves scatter by 0.1 to 0.3 eV. The shifts of metal–metal bonds in GaSe and InSe had the right sign and were 33% too small, but are too few for a test. No shift at a vacancy or a hydride was checked.", "series": "XPS shifts: pairs of H in oxygen vacancies in amorphous In–Ga–Zn oxide (In:Ga:Zn = 1:3:6)", "cell": {"name": "cell 7, site 91", "atoms_with_no_defect": "In7 Ga21 Zn42 O84", "side_Å": 12.59, "film's_density_g/cm³": 5.44}, "charge": "0", "hydrogen_is": "two H on metals", "metals_about_the_vacant_site_in_the_perfect_film": "Zn4", "atoms_within_4_Å_of_the_defect_or_described_below,_by_their_numbers_in_this_cell,_xyz_in_Å": "the vacant site: -0.25 -0.56 -0.22; H 153: 0.00 0.00 0.00; H 154: 0.23 -2.85 0.28; Zn 63: 0.43 0.55 -1.50; Zn 67: 0.96 0.21 1.35; Zn 45: 0.94 -4.41 0.24; Zn 48: 0.48 -2.47 -1.40; O 122: 0.69 -4.50 -1.68; Zn 41: -2.99 -0.18 0.05; O 145: 2.09 -1.41 -1.51; O 100: -0.61 2.32 -1.47; O 148: 2.19 -1.18 1.67; O 116: 2.94 -3.94 0.00; Zn 69: 3.05 -1.89 0.12; O 80: -0.49 0.18 -3.16; O 99: -0.06 0.47 3.01; O 130: 0.27 -3.59 3.31; O 111: -1.01 -2.60 -2.59; O 79: 2.19 1.81 1.32; Zn 35: -1.19 -4.65 -1.88; O 77: -3.06 -1.34 -1.54; O 98: 0.60 -5.89 1.39; O 109: -2.86 -1.11 1.71; O 83: -2.83 1.71 0.06; O 129: 2.06 1.55 -2.09; Ga 11: -1.94 -0.99 -3.17; O 108: -2.64 -4.56 -0.65; In 6: 2.06 -2.44 3.27; Zn 43: -1.62 3.21 -0.14; Zn 52: 3.03 2.03 -0.44; Ga 17: 1.04 -5.26 3.07; Zn 68: -0.82 2.35 2.86; O 141: -0.30 3.56 1.41; In 0: -1.96 -0.34 3.43", "atoms": [{"line": "O 1s of atom 109", "is": "the most changed O within 4 Å", "neighbours_(and_how_many_O_each_metal_has)": "Ga at 1.82 Å (4 O), Zn at 1.91 Å (4 O), In at 2.08 Å (4 O)", "from_the_defect_Å": 3.29, "in_the_perfect_film": "Ga at 1.81 Å (4 O), Zn at 1.97 Å (4 O), In at 2.07 Å (4 O)", "moved_from_there_Å": 0.06, "initial-state_shift_in_r²SCAN_eV": 0.35, "of_which_the_change_from_the_perfect_film_eV": 0.3, "shift_with_the_hole_eV": {"r²SCAN": 0.46, "LAK": 0.48, "HSE06": 0.52}}, {"line": "Zn 2p of atom 63", "is": "the nearest metal to an H on metal", "neighbours": "O at 1.93, 2.00 and 2.05 Å; H at 1.66 Å; nearest metal Zn at 2.92 Å", "from_the_defect_Å": 1.66, "in_the_perfect_film": "O at 1.93, 1.94, 1.99 and 2.00 Å; nearest metal Zn at 2.83 Å", "moved_from_there_Å": 0.18, "initial-state_shift_in_r²SCAN_eV": 0.56, "of_which_the_change_from_the_perfect_film_eV": 0.72, "shift_with_the_hole_eV": {"r²SCAN": 0.25, "LAK": 0.22, "HSE06": 0.21}}, {"line": "Zn 2p of atom 45", "is": "the nearest metal to an H on metal", "neighbours": "O at 1.91, 1.95 and 2.08 Å; H at 1.71 Å; nearest metal Zn at 2.58 Å", "from_the_defect_Å": 1.71, "in_the_perfect_film": "O at 1.87, 1.90, 2.06 and 2.14 Å; nearest metal Zn at 2.80 Å", "moved_from_there_Å": 1.01, "initial-state_shift_in_r²SCAN_eV": 0.42, "of_which_the_change_from_the_perfect_film_eV": 0.16, "shift_with_the_hole_eV": {"r²SCAN": 0.16, "LAK": 0.12, "HSE06": 0.13}}], "other_atoms_within_4_Å": {"columns": "the atom (and its neighbours), its distance from the defect in Å, its initial-state shift in r²SCAN, and the change in that from the perfect film, in eV", "rows": ["Zn 67 (3 O and 1 H, was 4 O) 1.67 0.42 0.70", "Zn 48 (3 O and 1 H, was 4 O) 1.74 0.38 0.32", "O 122 (Zn4) 2.61 -0.48 -0.26", "Zn 41 (4 O) 2.77 0.41 0.62", "O 145 (GaZn2) 2.80 0.10 0.20", "O 100 (InZn3) 2.82 -0.51 -0.02", "O 148 (InZn2) 2.93 -0.48 0.18", "O 116 (GaZn3) 2.94 0.46 0.15", "Zn 69 (4 O) 2.99 -0.15 0.27", "O 80 (GaZn3) 3.04 -0.31 0.13", "O 99 (InZn3) 3.05 0.34 0.10", "O 130 (InGaZn) 3.11 -0.36 0.01", "O 111 (GaZn3) 3.13 -0.42 0.08", "O 79 (GaZn3) 3.14 0.46 0.09", "Zn 35 (4 O) 3.16 0.14 0.05", "O 77 (Ga2Zn2) 3.20 0.65 0.29", "O 98 (GaZn2) 3.26 0.09 -0.08", "O 83 (GaZn2) 3.30 -0.33 0.12", "O 129 (InGaZn2) 3.32 0.27 -0.03", "Ga 11 (5 O) 3.42 -0.08 0.12", "O 108 (GaZn2) 3.46 0.20 0.05", "In 6 (5 O) 3.53 -0.10 0.13", "Zn 43 (4 O) 3.60 -0.30 0.00", "Zn 52 (4 O) 3.67 0.21 0.14", "Ga 17 (4 O) 3.77 -0.20 -0.03", "Zn 68 (4 O) 3.79 0.06 0.12", "O 141 (GaZn3) 3.84 0.45 0.05", "In 0 (4 O) 3.96 0.47 0.16"]}, "initial-state_shifts_in_r²SCAN_of_the_cell's_83_O": {"mean_change_from_the_perfect_film_of_the_17_within_4_Å_eV": 0.08, "greatest_eV": {"here": 0.65, "at_the_same_sites_in_the_perfect_film": 0.74}, "number_over_+0.8_eV": {"here": 0, "at_the_same_sites_in_the_perfect_film": 0}}, "mean_seconds_for_one_hole_on_16_vCPUs,_with_the_last_two_starting_from_r²SCAN's_orbitals": {"the start in PBEsol": 169, "r²SCAN": 238, "LAK": 345, "HSE06": 1965}, "run_times": ["r²SCAN ground state, with core levels and field gradients, in VASP, 2 runs (154 to 155 atoms): 504 to 640 s each on 16 vCPUs (AMD EPYC, Intel Xeon).", "single points with a core hole in r²SCAN, then LAK, then HSE06, in VASP, 3 runs (155 atoms): 2,229 to 3,136 s each on 16 vCPUs (AMD EPYC, Intel Xeon).", "LAK ground state, with core levels and field gradients, in VASP (155 atoms): 693 s on 16 vCPUs (AMD EPYC).", "HSE06 ground state, with core levels and field gradients, in VASP (155 atoms): 2,682 s on 16 vCPUs (AMD EPYC)."]}